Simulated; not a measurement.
{"formula": "Ag7Zr6F31", "space_group": "R-3", "property": "shifts of the vibrations at Γ with pressure", "method": {"name": "harmonic modes at Γ, from force constants by perturbation theory in r²SCAN, in cells with 2% less and more volume, with the shape and atoms relaxed", "program": "The DFT code, with our own scripts for the modes and their slopes", "known_error": "In our tests on 14 insulators without moments, half of 62 measured slopes, all under 10 cm⁻¹ per GPa, were met within 0.4, and nine in ten within 1.1."}, "notes": ["A Grüneisen parameter is −d ln ν/d ln V, and a slope is that times the frequency over the bulk modulus, both at zero pressure and 0 K.", "A line whose frequency is imaginary or zero is given no shift.", "In our tests, two codes' Grüneisen parameters differed by up to 0.15 for lines above 170 cm⁻¹, and mostly by up to 0.4 for those from 90 to 150, and none under 90 was compared. For a line near 90 cm⁻¹ that pressure softens fast, they were −5.9 and −4.4.", "Polar modes are taken at their transverse frequencies.", "An imaginary frequency means that in r²SCAN the crystal would distort along that vibration.", "A negative frequency is an imaginary one.", "The remaining notes are on the crystal's structure and ground state.", "r²SCAN puts Cu's and Ag's filled d levels too high, so such a compound's gap is typically 1 to 2 eV too narrow, and can close."], "caution": "Some of these results are doubtful; see the notes after them.", "structure": {"cell": {"a": 13.959, "c": 9.751}, "sites": [["Ag", "3a", 0, 0, 0], ["Ag", "18f", 0.0287, 0.4453, 0.6568], ["Zr", "18f", 0.0541, 0.8661, 0.3292], ["F", "3b", 0, 0, 0.5], ["F", "18f", 0.0229, 0.4475, 0.9261], ["F", "18f", 0.0363, 0.9108, 0.7174], ["F", "18f", 0.0413, 0.429, 0.4032], ["F", "18f", 0.048, 0.2104, 0.4976], ["F", "18f", 0.0547, 0.8752, 0.1175]], "relaxed_in": "r²SCAN", "starting_structure": "a measured one from the Crystallography Open Database"}, "values": {"highest_mode_slope_cm-1_per_GPa": null, "highest_mode_gruneisen_parameter": null, "least_gruneisen_parameter_of_modes_from_50_cm-1": null, "modes": [{"frequency_cm-1": -114, "symmetry": "Eu", "allowed_in": "infrared", "gruneisen_parameter": null, "slope_cm-1_per_GPa": null, "kinetic_energy_and_motion": "F 73%, Zr 25%"}, {"frequency_cm-1": -112, "symmetry": "Au", "allowed_in": "infrared", "gruneisen_parameter": null, "slope_cm-1_per_GPa": null, "kinetic_energy_and_motion": "F 74%, Zr 25%"}, {"frequency_cm-1": 60, "symmetry": "Au", "allowed_in": "infrared", "gruneisen_parameter": null, "slope_cm-1_per_GPa": null, "kinetic_energy_and_motion": "Ag 96%"}, {"frequency_cm-1": 61, "symmetry": "Eg", "allowed_in": "Raman", "gruneisen_parameter": null, "slope_cm-1_per_GPa": null, "kinetic_energy_and_motion": "Ag 85%"}, {"frequency_cm-1": 64, "symmetry": "Au", "allowed_in": "infrared", "gruneisen_parameter": null, "slope_cm-1_per_GPa": null, "kinetic_energy_and_motion": "Ag 91%"}, {"frequency_cm-1": 65, "symmetry": "Ag", "allowed_in": "Raman", "gruneisen_parameter": null, "slope_cm-1_per_GPa": null, "kinetic_energy_and_motion": "Ag 88%"}, {"frequency_cm-1": 66, "symmetry": "Eu", "allowed_in": "infrared", "gruneisen_parameter": null, "slope_cm-1_per_GPa": null, "kinetic_energy_and_motion": "Ag 87%"}, {"frequency_cm-1": 74, "symmetry": "Ag", "allowed_in": "Raman", "gruneisen_parameter": null, "slope_cm-1_per_GPa": null, "kinetic_energy_and_motion": "Ag 94%"}, {"frequency_cm-1": 77, "symmetry": "Eu", "allowed_in": "infrared", "gruneisen_parameter": null, "slope_cm-1_per_GPa": null, "kinetic_energy_and_motion": "Ag 91%"}, {"frequency_cm-1": 79, "symmetry": "Eg", "allowed_in": "Raman", "gruneisen_parameter": null, "slope_cm-1_per_GPa": null, "kinetic_energy_and_motion": "Ag 77%"}, {"frequency_cm-1": 84, "symmetry": "Au", "allowed_in": "infrared", "gruneisen_parameter": null, "slope_cm-1_per_GPa": null, "kinetic_energy_and_motion": "Ag 82%"}, {"frequency_cm-1": 84, "symmetry": "Ag", "allowed_in": "Raman", "gruneisen_parameter": null, "slope_cm-1_per_GPa": null, "kinetic_energy_and_motion": "Ag 91%"}, {"frequency_cm-1": 86, "symmetry": "Eg", "allowed_in": "Raman", "gruneisen_parameter": null, "slope_cm-1_per_GPa": null, "kinetic_energy_and_motion": "Ag 80%"}, {"frequency_cm-1": 88, "symmetry": "Eu", "allowed_in": "infrared", "gruneisen_parameter": null, "slope_cm-1_per_GPa": null, "kinetic_energy_and_motion": "Ag 81%"}, {"frequency_cm-1": 104, "symmetry": "Eu", "allowed_in": "infrared", "gruneisen_parameter": null, "slope_cm-1_per_GPa": null, "kinetic_energy_and_motion": "Ag 70%, F 16%"}, {"frequency_cm-1": 111, "symmetry": "Eg", "allowed_in": "Raman", "gruneisen_parameter": null, "slope_cm-1_per_GPa": null, "kinetic_energy_and_motion": "F 69%, Ag 20%"}, {"frequency_cm-1": 117, "symmetry": "Au", "allowed_in": "infrared", "gruneisen_parameter": null, "slope_cm-1_per_GPa": null, "kinetic_energy_and_motion": "Ag 58%, F 23%, Zr 19%"}, {"frequency_cm-1": 128, "symmetry": "Eg", "allowed_in": "Raman", "gruneisen_parameter": null, "slope_cm-1_per_GPa": null, "kinetic_energy_and_motion": "F 68%, Zr 17%"}, {"frequency_cm-1": 131, "symmetry": "Ag", "allowed_in": "Raman", "gruneisen_parameter": null, "slope_cm-1_per_GPa": null, "kinetic_energy_and_motion": "F 58%, Zr 33%"}, {"frequency_cm-1": 141, "symmetry": "Au", "allowed_in": "infrared", "gruneisen_parameter": null, "slope_cm-1_per_GPa": null, "kinetic_energy_and_motion": "F 68%, Zr 18%"}, {"frequency_cm-1": 147, "symmetry": "Eu", "allowed_in": "infrared", "gruneisen_parameter": null, "slope_cm-1_per_GPa": null, "kinetic_energy_and_motion": "F 70%, Zr 17%"}, {"frequency_cm-1": 148, "symmetry": "Ag", "allowed_in": "Raman", "gruneisen_parameter": null, "slope_cm-1_per_GPa": null, "kinetic_energy_and_motion": "F 92%"}, {"frequency_cm-1": 153, "symmetry": "Eu", "allowed_in": "infrared", "gruneisen_parameter": null, "slope_cm-1_per_GPa": null, "kinetic_energy_and_motion": "F 79%"}, {"frequency_cm-1": 157, "symmetry": "Eg", "allowed_in": "Raman", "gruneisen_parameter": null, "slope_cm-1_per_GPa": null, "kinetic_energy_and_motion": "F 55%, Zr 30%"}, {"frequency_cm-1": 161, "symmetry": "Ag", "allowed_in": "Raman", "gruneisen_parameter": null, "slope_cm-1_per_GPa": null, "kinetic_energy_and_motion": "F 78%"}, {"frequency_cm-1": 167, "symmetry": "Eg", "allowed_in": "Raman", "gruneisen_parameter": null, "slope_cm-1_per_GPa": null, "kinetic_energy_and_motion": "F 74%, Zr 24%"}, {"frequency_cm-1": 171, "symmetry": "Au", "allowed_in": "infrared", "gruneisen_parameter": null, "slope_cm-1_per_GPa": null, "kinetic_energy_and_motion": "F 87%"}, {"frequency_cm-1": 176, "symmetry": "Eu", "allowed_in": "infrared", "gruneisen_parameter": null, "slope_cm-1_per_GPa": null, "kinetic_energy_and_motion": "F 85%"}, {"frequency_cm-1": 180, "symmetry": "Au", "allowed_in": "infrared", "gruneisen_parameter": null, "slope_cm-1_per_GPa": null, "kinetic_energy_and_motion": "F 78%, Zr 22%"}, {"frequency_cm-1": 184, "symmetry": "Ag", "allowed_in": "Raman", "gruneisen_parameter": null, "slope_cm-1_per_GPa": null, "kinetic_energy_and_motion": "F 75%, Zr 20%"}, {"frequency_cm-1": 190, "symmetry": "Eu", "allowed_in": "infrared", "gruneisen_parameter": null, "slope_cm-1_per_GPa": null, "kinetic_energy_and_motion": "F 83%"}, {"frequency_cm-1": 202, "symmetry": "Eg", "allowed_in": "Raman", "gruneisen_parameter": null, "slope_cm-1_per_GPa": null, "kinetic_energy_and_motion": "F 66%, Zr 32%"}, {"frequency_cm-1": 203, "symmetry": "Au", "allowed_in": "infrared", "gruneisen_parameter": null, "slope_cm-1_per_GPa": null, "kinetic_energy_and_motion": "F 67%, Zr 31%"}, {"frequency_cm-1": 212, "symmetry": "Eu", "allowed_in": "infrared", "gruneisen_parameter": null, "slope_cm-1_per_GPa": null, "kinetic_energy_and_motion": "F 80%, Zr 18%"}, {"frequency_cm-1": 214, "symmetry": "Eg", "allowed_in": "Raman", "gruneisen_parameter": null, "slope_cm-1_per_GPa": null, "kinetic_energy_and_motion": "F 75%, Zr 23%"}, {"frequency_cm-1": 223, "symmetry": "Ag", "allowed_in": "Raman", "gruneisen_parameter": null, "slope_cm-1_per_GPa": null, "kinetic_energy_and_motion": "F 63%, Zr 36%"}, {"frequency_cm-1": 223, "symmetry": "Au", "allowed_in": "infrared", "gruneisen_parameter": null, "slope_cm-1_per_GPa": null, "kinetic_energy_and_motion": "F 95%"}, {"frequency_cm-1": 235, "symmetry": "Eg", "allowed_in": "Raman", "gruneisen_parameter": null, "slope_cm-1_per_GPa": null, "kinetic_energy_and_motion": "F 78%, Zr 21%"}, {"frequency_cm-1": 236, "symmetry": "Ag", "allowed_in": "Raman", "gruneisen_parameter": null, "slope_cm-1_per_GPa": null, "kinetic_energy_and_motion": "F 70%, Zr 28%"}, {"frequency_cm-1": 237, "symmetry": "Eu", "allowed_in": "infrared", "gruneisen_parameter": null, "slope_cm-1_per_GPa": null, "kinetic_energy_and_motion": "F 94%"}, {"frequency_cm-1": 248, "symmetry": "Au", "allowed_in": "infrared", "gruneisen_parameter": null, "slope_cm-1_per_GPa": null, "kinetic_energy_and_motion": "F 86%"}, {"frequency_cm-1": 253, "symmetry": "Eu", "allowed_in": "infrared", "gruneisen_parameter": null, "slope_cm-1_per_GPa": null, "kinetic_energy_and_motion": "F 89%"}, {"frequency_cm-1": 256, "symmetry": "Eg", "allowed_in": "Raman", "gruneisen_parameter": null, "slope_cm-1_per_GPa": null, "kinetic_energy_and_motion": "F 81%, Zr 19%"}, {"frequency_cm-1": 258, "symmetry": "Ag", "allowed_in": "Raman", "gruneisen_parameter": null, "slope_cm-1_per_GPa": null, "kinetic_energy_and_motion": "F 92%"}, {"frequency_cm-1": 265, "symmetry": "Eu", "allowed_in": "infrared", "gruneisen_parameter": null, "slope_cm-1_per_GPa": null, "kinetic_energy_and_motion": "F 86%"}, {"frequency_cm-1": 266, "symmetry": "Eg", "allowed_in": "Raman", "gruneisen_parameter": null, "slope_cm-1_per_GPa": null, "kinetic_energy_and_motion": "F 91%"}, {"frequency_cm-1": 274, "symmetry": "Ag", "allowed_in": "Raman", "gruneisen_parameter": null, "slope_cm-1_per_GPa": null, "kinetic_energy_and_motion": "F 77%, Zr 22%"}, {"frequency_cm-1": 281, "symmetry": "Ag", "allowed_in": "Raman", "gruneisen_parameter": null, "slope_cm-1_per_GPa": null, "kinetic_energy_and_motion": "F 68%, Zr 31%"}, {"frequency_cm-1": 282, "symmetry": "Au", "allowed_in": "infrared", "gruneisen_parameter": null, "slope_cm-1_per_GPa": null, "kinetic_energy_and_motion": "F 87%; stretches Zr–F"}, {"frequency_cm-1": 299, "symmetry": "Eu", "allowed_in": "infrared", "gruneisen_parameter": null, "slope_cm-1_per_GPa": null, "kinetic_energy_and_motion": "F 92%"}, {"frequency_cm-1": 301, "symmetry": "Ag", "allowed_in": "Raman", "gruneisen_parameter": null, "slope_cm-1_per_GPa": null, "kinetic_energy_and_motion": "F 86%"}, {"frequency_cm-1": 302, "symmetry": "Au", "allowed_in": "infrared", "gruneisen_parameter": null, "slope_cm-1_per_GPa": null, "kinetic_energy_and_motion": "F 95%"}, {"frequency_cm-1": 305, "symmetry": "Eg", "allowed_in": "Raman", "gruneisen_parameter": null, "slope_cm-1_per_GPa": null, "kinetic_energy_and_motion": "F 90%"}, {"frequency_cm-1": 307, "symmetry": "Au", "allowed_in": "infrared", "gruneisen_parameter": null, "slope_cm-1_per_GPa": null, "kinetic_energy_and_motion": "F 72%, Zr 27%"}, {"frequency_cm-1": 317, "symmetry": "Au", "allowed_in": "infrared", "gruneisen_parameter": null, "slope_cm-1_per_GPa": null, "kinetic_energy_and_motion": "F 89%"}, {"frequency_cm-1": 324, "symmetry": "Eu", "allowed_in": "infrared", "gruneisen_parameter": null, "slope_cm-1_per_GPa": null, "kinetic_energy_and_motion": "F 74%, Zr 26%"}, {"frequency_cm-1": 333, "symmetry": "Eg", "allowed_in": "Raman", "gruneisen_parameter": null, "slope_cm-1_per_GPa": null, "kinetic_energy_and_motion": "F 95%"}, {"frequency_cm-1": 333, "symmetry": "Eu", "allowed_in": "infrared", "gruneisen_parameter": null, "slope_cm-1_per_GPa": null, "kinetic_energy_and_motion": "F 85%, Zr 15%"}, {"frequency_cm-1": 335, "symmetry": "Ag", "allowed_in": "Raman", "gruneisen_parameter": null, "slope_cm-1_per_GPa": null, "kinetic_energy_and_motion": "F 94%"}, {"frequency_cm-1": 336, "symmetry": "Au", "allowed_in": "infrared", "gruneisen_parameter": null, "slope_cm-1_per_GPa": null, "kinetic_energy_and_motion": "F 90%"}, {"frequency_cm-1": 355, "symmetry": "Ag", "allowed_in": "Raman", "gruneisen_parameter": null, "slope_cm-1_per_GPa": null, "kinetic_energy_and_motion": "F 98%"}, {"frequency_cm-1": 358, "symmetry": "Eg", "allowed_in": "Raman", "gruneisen_parameter": null, "slope_cm-1_per_GPa": null, "kinetic_energy_and_motion": "F 88%"}, {"frequency_cm-1": 363, "symmetry": "Au", "allowed_in": "infrared", "gruneisen_parameter": null, "slope_cm-1_per_GPa": null, "kinetic_energy_and_motion": "F 88%; stretches Zr–F"}, {"frequency_cm-1": 370, "symmetry": "Eg", "allowed_in": "Raman", "gruneisen_parameter": null, "slope_cm-1_per_GPa": null, "kinetic_energy_and_motion": "F 75%, Zr 24%; stretches Zr–F"}, {"frequency_cm-1": 370, "symmetry": "Au", "allowed_in": "infrared", "gruneisen_parameter": null, "slope_cm-1_per_GPa": null, "kinetic_energy_and_motion": "F 99%"}, {"frequency_cm-1": 370, "symmetry": "Eu", "allowed_in": "infrared", "gruneisen_parameter": null, "slope_cm-1_per_GPa": null, "kinetic_energy_and_motion": "F 98%"}, {"frequency_cm-1": 373, "symmetry": "Eu", "allowed_in": "infrared", "gruneisen_parameter": null, "slope_cm-1_per_GPa": null, "kinetic_energy_and_motion": "F 90%; stretches Zr–F"}, {"frequency_cm-1": 378, "symmetry": "Ag", "allowed_in": "Raman", "gruneisen_parameter": null, "slope_cm-1_per_GPa": null, "kinetic_energy_and_motion": "F 93%; stretches Zr–F"}, {"frequency_cm-1": 380, "symmetry": "Ag", "allowed_in": "Raman", "gruneisen_parameter": null, "slope_cm-1_per_GPa": null, "kinetic_energy_and_motion": "F 77%, Zr 23%; stretches Zr–F"}, {"frequency_cm-1": 387, "symmetry": "Eg", "allowed_in": "Raman", "gruneisen_parameter": null, "slope_cm-1_per_GPa": null, "kinetic_energy_and_motion": "F 98%; stretches Zr–F"}, {"frequency_cm-1": 394, "symmetry": "Eu", "allowed_in": "infrared", "gruneisen_parameter": null, "slope_cm-1_per_GPa": null, "kinetic_energy_and_motion": "F 89%; stretches Zr–F"}, {"frequency_cm-1": 400, "symmetry": "Au", "allowed_in": "infrared", "gruneisen_parameter": null, "slope_cm-1_per_GPa": null, "kinetic_energy_and_motion": "F 77%, Zr 22%; stretches Zr–F"}, {"frequency_cm-1": 407, "symmetry": "Ag", "allowed_in": "Raman", "gruneisen_parameter": null, "slope_cm-1_per_GPa": null, "kinetic_energy_and_motion": "F 87%; stretches Zr–F"}, {"frequency_cm-1": 408, "symmetry": "Eg", "allowed_in": "Raman", "gruneisen_parameter": null, "slope_cm-1_per_GPa": null, "kinetic_energy_and_motion": "F 83%, Zr 17%; stretches Zr–F"}, {"frequency_cm-1": 415, "symmetry": "Au", "allowed_in": "infrared", "gruneisen_parameter": null, "slope_cm-1_per_GPa": null, "kinetic_energy_and_motion": "F 90%; stretches Zr–F"}, {"frequency_cm-1": 421, "symmetry": "Eu", "allowed_in": "infrared", "gruneisen_parameter": null, "slope_cm-1_per_GPa": null, "kinetic_energy_and_motion": "F 85%; stretches Zr–F"}, {"frequency_cm-1": 433, "symmetry": "Eg", "allowed_in": "Raman", "gruneisen_parameter": null, "slope_cm-1_per_GPa": null, "kinetic_energy_and_motion": "F 92%; stretches Zr–F"}, {"frequency_cm-1": 436, "symmetry": "Eu", "allowed_in": "infrared", "gruneisen_parameter": null, "slope_cm-1_per_GPa": null, "kinetic_energy_and_motion": "F 83%, Zr 17%; stretches Zr–F"}, {"frequency_cm-1": 448, "symmetry": "Au", "allowed_in": "infrared", "gruneisen_parameter": null, "slope_cm-1_per_GPa": null, "kinetic_energy_and_motion": "F 90%; stretches Zr–F"}, {"frequency_cm-1": 448, "symmetry": "Ag", "allowed_in": "Raman", "gruneisen_parameter": null, "slope_cm-1_per_GPa": null, "kinetic_energy_and_motion": "F 94%; stretches Zr–F"}, {"frequency_cm-1": 451, "symmetry": "Eg", "allowed_in": "Raman", "gruneisen_parameter": null, "slope_cm-1_per_GPa": null, "kinetic_energy_and_motion": "F 91%; stretches Zr–F"}, {"frequency_cm-1": 451, "symmetry": "Ag", "allowed_in": "Raman", "gruneisen_parameter": null, "slope_cm-1_per_GPa": null, "kinetic_energy_and_motion": "F 93%; stretches Zr–F"}, {"frequency_cm-1": 512, "symmetry": "Ag", "allowed_in": "Raman", "gruneisen_parameter": null, "slope_cm-1_per_GPa": null, "kinetic_energy_and_motion": "F 84%, Zr 15%; stretches Zr–F"}, {"frequency_cm-1": 559, "symmetry": "Au", "allowed_in": "infrared", "gruneisen_parameter": null, "slope_cm-1_per_GPa": null, "kinetic_energy_and_motion": "F 96%; stretches Zr–F"}, {"frequency_cm-1": 572, "symmetry": "Eu", "allowed_in": "infrared", "gruneisen_parameter": null, "slope_cm-1_per_GPa": null, "kinetic_energy_and_motion": "F 95%; stretches Zr–F"}, {"frequency_cm-1": 577, "symmetry": "Eg", "allowed_in": "Raman", "gruneisen_parameter": null, "slope_cm-1_per_GPa": null, "kinetic_energy_and_motion": "F 97%; stretches Zr–F"}], "bulk_modulus_GPa": 88, "percent_change_of_axes_for_1_percent_of_volume": {"a": 0.26, "c": 0.48}}, "ground_state": {"method": "r²SCAN", "program": "dft", "energy_above_hull_meV_per_atom": 0, "magnetic_order": "none"}, "notes_on_the_results": {"notes": ["No shift counts as a value, since the structure is unstable as calculated.", "Its harmonic spectrum, by frozen waves, has a mode of 114i cm⁻¹ at Γ, so the crystal may distort at 0 K, and all of this is for the undistorted structure."]}, "run_times": {"this_property": ["r²SCAN relaxation in a fixed cell, 5 runs (44 atoms, 80 k-points): from 20 s (1 step) to 44 s (5 steps) on 16 vCPUs (AMD EPYC), summing to 2.6 min.", "r²SCAN DFPT Γ-point phonons with their ground state, 3 runs (44 atoms, 3×3×3 k-mesh): 3.5 to 5.3 min each on 16 vCPUs (Intel Xeon), summing to 13 min.", "Together these used 4.1 vCPU-hours."]}}